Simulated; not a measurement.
{"material": "amorphous As₁₇Se₈₃", "nominal_atomic_percent": {"As": 17.0, "Se": 83.0}, "how_its_cells_were_made": "A learned potential (a NEP) cooled 6 melts of about 100 atoms (starting temperature 1200 K) at 0.7 K/ps, under 0.3 GPa, and another, PET-MAD, annealed them. VASP, in r²SCAN+rVV10 without spin, then relaxed each glass's atoms and volume at 0 K. The melts were cooled under a load, which was chosen to bring six trial glasses near their measured densities. So fast a quench leaves more disorder than a real glass has, and the composition may really crystallise or unmix.", "cell": "Number 5 of 5. One cell's values scatter about the glass's.", "atoms_in_the_cell": {"As": 16, "Se": 81}, "structure": {"method": "A learned potential's quench, last relaxed in r²SCAN+rVV10 by our DFT code.", "cubic_cell_side_angstrom": 14.364, "positions_angstrom": {"As": [[8.41, 8.88, 10.4], [6.78, 13.41, 9.31], [7.06, 3.64, 7.37], [5.21, 7.96, 11.1], [4.54, 1.5, 11.16], [12.41, 13.67, 5.54], [4.46, 4.02, 4.77], [2.58, 11.75, 3.31], [10.32, 6.41, 12.33], [13.88, 2.88, 10.81], [2.78, 0.61, 0.15], [0.49, 5.02, 1.11], [10.14, 2.05, 4.67], [0.49, 6.11, 11.5], [0.01, 6.2, 7.68], [13.26, 7.67, 14.22]], "Se": [[1.83, 1.66, 2.08], [1.44, 13.01, 5.08], [13.92, 8.24, 6.54], [13.87, 11.76, 5.57], [8.65, 10.06, 3.71], [4.12, 1.58, 4.52], [14.14, 9.96, 14.35], [5.41, 10.5, 11.16], [12.31, 14.13, 3.17], [4.55, 13.87, 8.46], [9.31, 2.12, 13.43], [1.33, 9.72, 3.31], [4.55, 4.87, 9.83], [10.13, 8.7, 6.88], [12.29, 2.08, 3.59], [10.53, 11.18, 13.51], [1.49, 12.92, 0.03], [10.58, 9.31, 9.79], [5.22, 3.75, 11.8], [5.19, 7.23, 13.4], [5.09, 10.2, 8.45], [2.54, 6.19, 7.44], [12.42, 3.73, 9.05], [4.78, 14.17, 1.27], [3.06, 9.74, 6.37], [9.72, 6.93, 1.03], [9.66, 4.71, 1.85], [10.84, 3.21, 0.5], [1.97, 9.8, 11.79], [10.12, 13.38, 8.23], [5.24, 12.5, 14.02], [12.51, 2.1, 7.38], [5.55, 8.17, 3.15], [8.67, 1.59, 2.79], [8.8, 4.16, 10.42], [10.04, 6.18, 9.93], [6.41, 5.65, 8.62], [11.69, 8.0, 1.71], [13.85, 13.59, 9.19], [0.75, 11.68, 8.67], [7.89, 8.21, 7.06], [8.95, 12.09, 0.67], [11.08, 12.98, 12.11], [6.8, 4.28, 5.06], [4.43, 1.85, 8.78], [3.0, 7.38, 14.19], [13.11, 7.28, 4.47], [10.24, 2.5, 11.32], [0.17, 2.63, 0.75], [10.52, 12.28, 6.19], [2.4, 11.63, 10.35], [10.05, 4.43, 5.07], [1.44, 4.26, 10.22], [7.52, 14.18, 3.81], [1.62, 5.13, 3.25], [12.65, 0.04, 13.1], [2.96, 7.42, 5.56], [13.05, 4.66, 12.26], [8.28, 0.46, 8.0], [6.68, 0.34, 11.33], [6.05, 0.63, 5.44], [6.38, 6.11, 2.22], [6.99, 10.45, 7.21], [7.65, 10.9, 11.66], [2.34, 5.07, 13.95], [2.89, 8.08, 10.47], [0.37, 13.46, 12.41], [9.47, 4.12, 7.35], [11.92, 8.26, 12.3], [0.4, 1.95, 6.79], [13.88, 7.42, 9.67], [13.75, 10.49, 2.23], [1.09, 0.92, 8.83], [6.22, 9.81, 1.66], [4.24, 10.55, 0.45], [10.21, 8.47, 4.41], [4.63, 4.58, 2.36], [9.86, 11.93, 2.81], [8.42, 7.85, 12.64], [4.33, 10.79, 4.73], [13.88, 5.1, 4.38]]}}, "density": {"method": "The volume that VASP's r²SCAN+rVV10 gave after the learned potential's quench.", "known_error": "It was about 4% under the measured density in 32 chalcogenide glasses and films.", "g_per_cm3": 4.26}, "thermal_conductivity": {"method": "Calculated by the harmonic theory of Allen and Feldman, in r²SCAN+rVV10 without spin, by our plane-wave PAW DFT code. That relaxed the cell's atoms again at its volume, to 0.003 eV/Å, and found its force constants by perturbation theory, at 300 eV and Γ. They were interpolated to 4×4×4 wavevectors, with the long-ranged forces of the Born charges. A mode's diffusivity sums its couplings to the others by the heat flux, and we gave that sum's delta function a Gaussian's standard deviation of 0.36 meV, which is four spacings of the lower half of the modes. The modes have Bose–Einstein statistics, and the structure is frozen at every temperature. Anharmonicity, the long free paths of sound waves, any electrons' heat and a film's interfaces are left out.", "known_error": "It usually reads low, and it failed its check on changes. For about 35 chalcogenide glasses and films at room temperature, it gave a median of about 0.75 of the measured value, and 0.6 to 1.15 for eight in ten. Most bulk selenides read about 0.7, as did Ge₂Sb₂Te₅, the best-measured film, while one laboratory's films and two Te-rich glasses mostly read high. It followed the changes among bulk Ge–Ga–Se glasses, but among like tellurides it did worse than assuming none. Other temperatures are unchecked, and many such glasses soften or crystallise below 600 K.", "at_300_k_w_per_m_k": 0.146, "along_x_y_and_z_at_300_k_w_per_m_k": [0.148, 0.126, 0.163], "by_temperature_w_per_m_k": {"100 K": 0.134, "150 K": 0.14, "200 K": 0.143, "250 K": 0.145, "300 K": 0.146, "400 K": 0.147, "500 K": 0.147, "600 K": 0.147}}, "dielectric_response": {"method": "Perturbation theory in r²SCAN+rVV10 by our DFT code, on one shifted k-point, with the ions' part from the harmonic modes at Γ. One soft mode can dominate that part in a cell.", "known_error": "These weren't checked against measurements, and defect levels in a quenched cell's gap can inflate them. In 99 chalcogenide cells the electronic constant was a median 6% above that of a method in VASP, and the static one 9%. In this cell, the program warned that the k-points may be too few for this response.", "electronic_dielectric_constant": 8.03, "static_dielectric_constant": 11.3, "mean_born_charges_e": {"As": 1.59, "Se": -0.31}}, "notes_on_the_results": {"remarks": ["One melt gave no relaxation. The relaxation stalled."]}, "run_times": ["r²SCAN+rVV10 relaxation, perturbation theory with a field and Allen–Feldman sums in our DFT code (97 atoms): 1,169 s on 16 vCPUs (AMD EPYC)."]}